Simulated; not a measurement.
{"formula": "BaRuO3", "space_group": "R-3m", "property": "the optical frequencies, with the atoms that move in each", "method": {"name": "lattice dynamics at Γ, starting from the crystal as relaxed in AM05", "program": "VASP 6.6.1", "run_in": "AM05", "as_run": ["VASP calculated the vibrations at Γ from displacements in AM05, for the relaxed crystal."], "in_general": "The harmonic frequencies at the zone centre of the primitive cell are calculated in the ground state's own method and magnetic order, for a metal or an insulator. They leave out the longitudinal shift, anharmonicity and the rest of the zone, so they can't show that a crystal is stable. Against 15 or more crystals' measurements, r²SCAN's and HSE06's highest frequency was typically 2 or 3% off, more if soft. Our DFT code gives the force constants, or VASP the forces on displaced atoms, from which our own scripts take them. The scripts impose the crystal's symmetry and the acoustic sum rule, and find the modes."}, "notes": ["VASP calculated the vibrations at Γ from displacements in AM05, for the relaxed crystal."], "structure": {"cell": {"a": 5.706, "c": 21.547}, "sites": [["Ba", "3a", 0, 0, 0], ["Ba", "6c", 0, 0, 0.2194], ["Ru", "3b", 0, 0, 0.5], ["Ru", "6c", 0, 0, 0.383], ["O", "9e", 0.5, 0, 0], ["O", "18h", 0.1558, 0.8442, 0.5588]], "relaxed_in": "AM05", "starting_structure": "a calculated one from the Materials Project"}, "values": {"lowest_optical_vibration_at_Γ_in_cm⁻¹": 57, "highest_vibration_at_Γ_without_the_longitudinal_shift_in_cm⁻¹": 657}, "notes_on_the_results": {"notes": ["Optical vibrations at Γ in cm⁻¹, each with the element that has the largest share of its kinetic energy: 57 (59% Ba), 59 (×2, 53% O), 74 (92% Ba), 75 (99% Ba), 92 (×2, 97% Ba), 107 (×2, 64% Ba), 113 (×2, 61% Ba), 178 (100% O), 179 (100% O), 186 (×2, 58% Ru), 229 (76% Ru), 231 (×2, 52% Ru), 289 (80% Ru), 297 (×2, 94% O), 297 (×2, 77% O), 306 (88% O), 312 (100% O), 346 (×2, 87% O), 419 (×2, 92% O), 438 (×2, 93% O), 444 (77% O), 483 (82% O), 531 (×2, 90% O), 541 (×2, 77% O), 591 (81% O), 639 (98% O), 656 (95% O), 657 (×2, 95% O).", "Each element's frequency in cm⁻¹, if one of its atoms moved in every primitive cell, all in step, with the other atoms held, as a root mean square over sites and directions: Ba 86, Ru 292 and O 421. The root mean square of all the frequencies at Γ, with the three acoustic ones as zero, is 353 cm⁻¹."]}, "run_times": {"this_calculation": ["VASP, AM05 forces in one displaced cell for Γ phonons, 16 runs (15 atoms, 500 k-points): 5.8 to 21 min each on 16 vCPUs, summing to 3.2 h."]}}